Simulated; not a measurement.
{"formula": "RbNiInBr6", "space_group": "P312", "property": "magnetic ground state among collinear orders", "method": {"name": "r²SCAN+U+rVV10 (U = 2.4 eV on Ni)", "program": "dft", "known_error": "On oxides and halides with a U in our tests, it told rightly whether a magnet has a net moment or is an antiferromagnet in 158 of 184, missed measured ordered moments by 0.3 μB on average, and gave an order to 10 of 11 that really have none. Its competing phases and elements may have used any of our builds. Put on one zero, their energies agreed within 0.13 meV per atom in nine of ten, but about one magnetic run in fifty ended in another state."}, "notes": ["The moments are spins alone, and a site's is that within a sphere whose radius is about 0.4 of its atom's shortest bond.", "In our tests on five chlorides and bromides, the gap in r²SCAN with a U was up to 1.5 eV too narrow."], "caution": "Some of these results are doubtful; see the notes after them.", "values": {"magnetic_order": "ferromagnetic", "kind_of_order_is_decided_in_this_method": false, "net_moment_μB_per_formula_unit": 2.0, "magnetisation_T": 0.078, "site_moments_μB": {"Ni": 1.65, "Br": 0.04}, "list_of_orders": [{"order": "spins opposed in 2/3 of the Ni–Ni pairs at 6.74 Å and none at 7.62 Å", "energy_meV_per_magnetic_atom": -0.1}, {"order": "spins opposed in 2/3 of the Ni–Ni pairs at 6.74 Å and all at 7.62 Å", "energy_meV_per_magnetic_atom": -0.1}, {"order": "spins opposed in none of the Ni–Ni pairs at 6.74 Å and all at 7.62 Å", "energy_meV_per_magnetic_atom": -0.1}, {"order": "parallel spins", "energy_meV_per_magnetic_atom": 0}]}, "structure": {"cell": {"a": 6.743, "c": 7.622}, "sites": [["Rb", "1a", 0, 0, 0], ["Ni", "1d", "1/3", "2/3", 0.5], ["In", "1f", "2/3", "1/3", 0.5], ["Br", "6l", 0.0132, 0.3707, 0.697]], "relaxed_in": "r²SCAN+U+rVV10 (U = 2.4 eV on Ni)", "starting_structure": "a calculated one from the Alexandria database"}, "ground_state": {"method": "r²SCAN+U+rVV10", "program": "dft", "energy_above_hull_meV_per_atom": 39}, "notes_on_the_results": {"notes": ["By their coarse meshes of k-points, the list's energies can be several meV off.", "The lowest orders that were compared lie within 1 meV per magnetic atom of each other, so in this method the crystal would order only below about 10 K, if at all, unless other pairs of spins couple more strongly.", "The magnetic order is undecided, since the lowest states are too close to rank with confidence. One of them has opposed spins and no net moment, and the values are for another.", "No state is clearly lower than this one, of those found from five collinear starts. The list's distances and energies, per Ni, are from rougher runs with fewer k-points, on the structure relaxed from parallel spins. With the full k-points, and relaxed only where that promised a gain, the best other state lies 0.1 meV per Ni lower. That is so slight that parallel spins are shown by convention. In the rougher runs, an opposed order at −0.1 meV per Ni has a gap in r²SCAN+U+rVV10 that is 0.09 eV wider than parallel spins'. The list leaves out the state without moments, which lies at +2144."]}}